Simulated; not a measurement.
{"formula": "Zr5CoSb3", "space_group": "P6_3/mcm", "property": "surface energy and work function", "of": {"face": "(1 0 -1 0)", "termination": "Sb, with Zr at 0.43 Å beneath it as cut"}, "method": {"name": "r²SCAN on a slab", "program": "dft", "known_error": "In our r²SCAN tests on four faces of Fe and Ni, work functions were 0.25 to 1.0 eV too low, and Fe's mean surface energy matched measurement; other magnets' are untested."}, "notes": ["The slab was started in the crystal's magnetic order, and no other was tried at the face.", "The surface stress is rough: in our test on one face of a metal, it went from 0.8 to 1.9 N/m with the mesh and the thickness.", "The moments are sizes, for each element's outermost atoms, however deep those lie. Each is within a sphere whose radius is about 0.4 of its atom's shortest bond, so a change in that bond at the face changes the value by that alone.", "The cut breaks 24.1 Zr–Sb (3.03 to 3.07 Å) and 16.1 Zr–Zr (3.58 Å) bonds per nm², for the two new faces together.", "The slab is bare and stoichiometric. A learned potential (PET-OMat) chose its cut and starting positions, from which r²SCAN relaxed it. A reconstruction may have been missed, and no other thickness was tried.", "The values leave out spin–orbit coupling.", "The remaining notes are on the crystal's structure and ground state.", "r²SCAN puts the magnetic metals Cr, Fe and Co too low in energy beside many of their compounds, so one that has been made can seem unstable, most of all where that element is among its competing phases.", "r²SCAN can give a metal moments that are too large, or that the real one lacks, and can choose the wrong order."], "values": {"surface_energy_J_per_m2": 1.08, "work_function_eV": 4.17, "tensile_surface_stress_averaged_over_directions_N_per_m": 2.4, "outer_atoms_move_out_from_slab_middle_A": {"Sb": 0.14}, "moment_within_spheres_of_topmost_atoms_μB": {"Co": 0.91}, "their_moment_within_spheres_in_the_crystal_μB": {"Co": 1.37}}, "structure": {"cell": {"a": 8.632, "c": 5.774}, "sites": [["Zr", "4d", "1/3", "2/3", 0], ["Zr", "6g", 0.2537, 0, 0.25], ["Co", "2b", 0, 0, 0], ["Sb", "6g", 0.6097, 0, 0.25]], "relaxed_in": "r²SCAN", "starting_structure": "a calculated one from the Materials Project", "slab": {"atoms": 36, "thickness_A": 15.0, "surface_cell": {"a": 5.77, "b": 8.63, "gamma": 90.0}}}, "ground_state": {"method": "r²SCAN", "program": "dft", "energy_above_hull_meV_per_atom": 17, "magnetic_order": "antiferromagnetic"}, "run_times": {"this_property": ["The learned potential PET-OMat, first guess at the structure, which DFT may not use (18 atoms): 14 s on 4 vCPUs (AMD EPYC).", "The learned potential PET-OMat, screening and relaxations of candidate slabs, 3 runs (at most 96 atoms): from 34 s (1 face) to 1.9 min (11 faces) on 16 vCPUs (Intel Xeon), summing to 3.2 min.", "r²SCAN relaxation in a fixed cell, 4 runs (spin-polarised, cell with vacuum): from 1.9 min (36 atoms, 25 k-points, 7 steps) to 17 min (54 atoms, 20 k-points, 11 steps) on 16 vCPUs, summing to 29 min.", "r²SCAN single point, 8 runs (spin-polarised): from 80 s (36 atoms, 49 k-points, cell with vacuum) to 16 min (54 atoms, 42 k-points, cell with vacuum) on 16 vCPUs, summing to 36 min.", "r²SCAN relaxation in a fixed cell, with its SCF unconverged, 2 runs (54 atoms, 20 k-points, spin-polarised, cell with vacuum, 3 steps): 2.0 to 8.5 h each on 16 vCPUs.", "r²SCAN relaxation in a fixed cell, out of memory (54 atoms, 20 k-points, spin-polarised, cell with vacuum): 4 s on 32 vCPUs (Intel Xeon).", "Together these used 186 vCPU-hours.", "These runs were for 5 cuts of its faces together."]}}